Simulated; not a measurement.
{"formula": "HoVO4", "space_group": "I4_1/amd", "property": "relaxed structure and ground state", "method": {"name": "BEEF-vdW", "program": "VASP 6.6.1", "in_general": "The crystal is relaxed with density functional theory in VASP, a plane-wave PAW code, using BEEF-vdW, a nonlocal van der Waals functional that was trained on molecules, solids and surfaces, with spin. DFT starts from a learned potential's guess (PET-MAD or PET-OMat) where that lies near the starting structure, and from the starting structure too where the guess goes far. A few collinear magnetic orders are tried wherever a moment survives, and the relaxation keeps the starting symmetry unless such an order lowers it. All this is at 0 K, for perfectly ordered crystals, without zero-point energy, spin–orbit coupling or a Hubbard U. VASP gives the energies, forces and stresses, and our own optimiser moves the atoms and the cell, with the stress corrected for the finite cutoff.", "caveats": ["Holding 4f in the core can leave false steps in formation energy against La and Lu, which keep it in the valence. We haven't measured them in BEEF-vdW. A frozen 4f shell overstates the lanthanides' contraction. In our r²SCAN tests against measured cells, insulators' volumes were typically 2% too large with Pr or Nd and 1 to 2% too small with Dy to Tm, against 0.5% too large with Y, La or Lu.", "Our PAW files hold the 4f electrons of Ho in the core, as those of a trivalent ion, so its 4f moments and levels are left out unless a method treats that shell by name."]}, "notes": ["Ho is calculated as trivalent, with its 4f electrons held in the core, so their moment and levels are left out.", "Holding 4f in the core can leave false steps in formation energy against La and Lu, which keep it in the valence. We haven't measured them in BEEF-vdW. A frozen 4f shell overstates the lanthanides' contraction. In our r²SCAN tests against measured cells, insulators' volumes were typically 2% too large with Pr or Nd and 1 to 2% too small with Dy to Tm, against 0.5% too large with Y, La or Lu."], "values": {"volume_Å3_per_atom": 13.62, "density_g_per_cm3": 5.69, "formation_energy_eV_per_atom": -3.069, "band_gap_eV": 2.91, "least_direct_gap_eV": 2.91, "magnetic_order_without_4f_moments": "none"}, "structure": {"origin_choice": 2, "cell": {"a": 7.189, "c": 6.324}, "sites": [["Ho", "4a", 0, 0.75, 0.125], ["V", "4b", 0, 0.25, 0.375], ["O", "16h", 0, 0.0658, 0.201]], "relaxed_in": "BEEF-vdW", "starting_structure": "a measured one from the Crystallography Open Database", "before_relaxation": {"space_group": "I4_1/amd", "origin_choice": 2, "cell": {"a": 7.121, "c": 6.293}, "sites": [["Ho", "4a", 0, 0.75, 0.125], ["V", "4b", 0, 0.25, 0.375], ["O", "16h", 0, 0.064, 0.203]]}}, "measured": ["Measured at an unlisted temperature: a = 7.121 Å and c = 6.293 Å (Fuess and Kallel, Journal of Solid State Chemistry 5, 11, 1972; COD 1526061). The relaxed volume is 2.4% larger. In the measured cell, the relaxed fractional coordinates put every atom within 0.02 Å of its measured place."], "notes_on_the_results": {"notes": ["Relaxed HoVO₄: space group I4_1/amd, 12 atoms in the primitive cell, 13.62 Å³ per atom, 5.69 g/cm³", "Neighbours: Ho has 8 O (4 at 2.32 and 4 at 2.45 Å) [distorted HoO₈ triangular dodecahedron]. V has 4 O at 1.72 Å [VO₄ tetrahedron, angles 101 to 114°]. O has 1 V at 1.72 Å and 2 Ho at 2.32 and 2.45 Å. The shortest Ho–V distance is 3.16 Å, Ho–Ho 3.93 Å and V–V 3.93 Å.", "Formation energy: −3.069 eV per atom, from hcp Ho (space group P6_3/mmc), bcc V (space group Im-3m) and O₂ molecules.", "Magnetism: no moments survive from a start with parallel spins. Ho's 4f moment is left out, since its 4f electrons are held in the core.", "Band gap (BEEF-vdW): 2.91 eV, direct, at Γ."]}, "run_times": {"this_calculation": ["VASP, BEEF-vdW single point, 2 runs (12 atoms): 64 s (3×3×3 k-mesh, spin-polarised, light settings) and 81 s (5×5×5 k-mesh) on 16 vCPUs (AMD EPYC).", "The learned potential PET-OMat, finite-difference Hessian to precondition DFT's relaxation (12 atoms): 12 s on 4 vCPUs (AMD EPYC).", "VASP, BEEF-vdW relaxation (12 atoms, 3×3×3 k-mesh, 3 steps): 2.3 min on 16 vCPUs (AMD EPYC).", "VASP, BEEF-vdW single point with band energies (12 atoms, 4×4×4 k-mesh, bands at 79 k-points): 3.0 min on 16 vCPUs (AMD EPYC).", "Together these used 2.1 vCPU-hours."]}}